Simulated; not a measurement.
{"formula": "CoRh2Ir", "space_group": "Pmmm", "property": "Bader charges", "method": {"name": "r²SCAN, with Bader's analysis of the density", "program": "our DFT code", "known_error": "In our tests on over 100 crystals, our DFT code's and VASP's mean charges of an element differed by 0.01 e in the median, and by about 0.3 e at most, in perchlorates, where our DFT code's match a calculation with all the electrons."}, "notes": ["A Bader charge is not an oxidation state: in a salt it's usually smaller, and in an alloy it also counts how the atoms share the space.", "Our own script averages the atoms' charges, and gives any maximum of the density on a bond between two like atoms of a non-metal or metalloid to those atoms.", "Electrons between the atoms, as in an electride, count as an atom's unless the density has a maximum there.", "The values leave out spin–orbit coupling.", "The remaining notes are on the crystal's structure and ground state.", "r²SCAN puts the magnetic metals Cr, Fe and Co too low in energy beside many of their compounds, so one that has been made can seem unstable, most of all where that element is among its competing phases.", "r²SCAN can give a metal moments that are too large, or that the real one lacks, and can choose the wrong order."], "values": {"mean_charges_e": {"Co": 0.43, "Rh": -0.11, "Ir": -0.21}, "mean_basin_volumes_Å3": {"Co": 10.3, "Rh": 13.8, "Ir": 15.2}}, "structure": {"cell": {"a": 2.673, "b": 3.766, "c": 5.276}, "sites": [["Co", "1a", 0, 0, 0], ["Rh", "2t", 0.5, 0.5, 0.2447], ["Ir", "1c", 0, 0, 0.5]], "relaxed_in": "r²SCAN", "starting_structure": "a calculated one from the Alexandria database"}, "ground_state": {"method": "r²SCAN", "program": "our DFT code", "energy_above_hull_meV_per_atom": 58, "magnetic_order": "antiferromagnetic"}, "run_times": {"this_property": ["Our DFT code, r²SCAN single point with Bader charges (8 atoms, 2,000 k-points, spin-polarised): 58 s on 16 vCPUs (Intel Xeon)."]}}